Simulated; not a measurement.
{"formula": "Y2ScAl2", "space_group": "P4/mbm", "property": "orbital make-up of the electronic states", "method": {"name": "r²SCAN, with Löwdin's projections of the states", "program": "our DFT code", "known_error": "In our tests on 61 crystals, our DFT code and VASP agreed within 0.05 eV on a centre and 1 point on a share nine times in ten, but another choice of orbitals often changes a share by 10 to 60% of itself, and typically moves a centre by 0.1 eV, or by 0.3 for an early metal's d and 0.7 for a metal's p."}, "notes": ["Our DFT code projects the states on free atoms' orbitals, made orthogonal by Löwdin's method, and our own script averages over energy, so counts and shares are approximate.", "A shell's centre is the mean energy of the middle 80% of its filled states, over all its element's atoms, and its marks are the means around their 10% and 90% points. Its count includes its share of the bonds, so a formally empty shell has one too.", "Energies are from the Fermi level, and states are counted down to −17 eV. A shell may have gaps between its marks, so its centre is a mean and needn't be a level. Weight in a distant band can pull a mark far out, and the centre too.", "Densities of states are of both spins, and are converged to about 5%, except beside narrow peaks and in dips. Those at the Fermi level are averaged over about 0.1 eV, so beside a steep edge they take in its tail.", "The rest of the states lies in shells that aren't named, such as most elements' outer s, or in no orbital, as between the atoms. Most metals' empty p shells aren't projected on, so their neighbours' counts and shares take in part of that weight.", "The d shells of Y and Sc are wide enough to take in part of the neighbours' states, so their weight in the filled states and at the Fermi level can be too high."], "structure": {"cell": {"a": 7.653, "c": 4.314}, "sites": [["Y", "4g", 0.1757, 0.6757, 0], ["Sc", "2b", 0, 0, 0.5], ["Al", "4h", 0.3779, 0.8779, 0.5]], "relaxed_in": "r²SCAN", "starting_structure": "a calculated one from the Alexandria database"}, "values": {"filled_shells": {"Y 4d": {"electrons_per_atom": 2.1, "centre_eV": -1.18, "lower_mark_eV": -4.1, "upper_mark_eV": -0.2}, "Sc 3d": {"electrons_per_atom": 1.5, "centre_eV": -0.85, "lower_mark_eV": -3.0, "upper_mark_eV": -0.1}, "Al 3p": {"electrons_per_atom": 2.6, "centre_eV": -1.44, "lower_mark_eV": -4.0, "upper_mark_eV": -0.3}}, "states_at_the_fermi_level_per_eV_per_atom": 0.8, "mean_states_per_eV_per_atom_in_ranges_from_the_fermi_level": {"−1.5 to 0 eV": 1.01, "−0.3 to 0 eV": 1.41, "0 to 0.3 eV": 0.54, "0 to 1.5 eV": 0.85}, "shares_at_the_fermi_level_percent": {"Y 4d": 46, "Sc 3d": 25, "Al 3p": 21, "the rest": 9}, "states_at_the_fermi_level_per_eV_per_atom_of_its_element": {"Y 4d": 0.91, "Sc 3d": 0.98, "Al 3p": 0.42}}, "ground_state": {"method": "r²SCAN", "program": "our DFT code", "energy_above_hull_meV_per_atom": 25, "magnetic_order": "none"}, "notes_on_the_results": {"notes": ["Within 1.5 eV of the Fermi level the density of states, per eV and atom and averaged over about 0.1 eV, is highest (1.62) at −0.25 eV. It stays above half of that from −0.88 to −0.03 eV. Within 1.5 eV of the Fermi level it is lowest (0.46) at +1.40 eV."]}, "run_times": {"this_property": ["Our DFT code, r²SCAN single point with density of states (10 atoms, 200 k-points, 1,215-point k-mesh for the density of states): 13 s on 16 vCPUs (AMD EPYC)."]}}